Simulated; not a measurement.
{"formula": "La2YMg", "space_group": "I4/mmm", "property": "electric field gradients and quadrupole couplings", "method": {"name": "r²SCAN", "program": "dft", "known_error": "These runs use the DFT code's usual PAW data, as the ground state did."}, "notes": ["The gradients are for atoms at rest. Vzz is the tensor's principal value of largest size. A coupling is the size of eQVzz/h, for the isotope's tabulated quadrupole moment Q (Stone, IAEA, INDC(NDS)-0833, 2021). A site's number counts its element's sites in the structure's order.", "The gradients are those of the magnetic state, whose order, uneven filling of the orbitals or slight distortion can give a site a gradient or an asymmetry that the structure's symmetry forbids. Where it makes a site's atoms differ, the largest is given. An NQR line leaves out the hyperfine field of that order, which would split it.", "The remaining notes are on the crystal's structure and ground state.", "r²SCAN can give a metal moments that are too large, or that the real one lacks, and can choose the wrong order."], "caution": "Some of these results are doubtful; see the notes after them.", "values": {"sites": {"La1": {"Vzz_1e21_V_per_m2": 7.39, "asymmetry": 0.05, "Vzz_axis": "at right angles to c", "isotope": "139La", "quadrupole_coupling_size_MHz": 36.8, "highest_NQR_line_MHz": 7.88}, "La2": {"Vzz_1e21_V_per_m2": 2.37, "asymmetry": 0.03, "Vzz_axis": "along c", "isotope": "139La", "quadrupole_coupling_size_MHz": 11.8, "highest_NQR_line_MHz": 2.53}, "Y": {"Vzz_1e21_V_per_m2": 1.01, "asymmetry": 0.24}, "Mg": {"Vzz_1e21_V_per_m2": -0.03}}}, "structure": {"cell": {"a": 5.418, "c": 18.4}, "sites": [["La", "4c", 0, 0.5, 0], ["La", "4e", 0, 0, 0.139], ["Y", "4e", 0, 0, 0.3579], ["Mg", "4d", 0, 0.5, 0.25]], "relaxed_in": "r²SCAN", "starting_structure": "a calculated one from the Alexandria database"}, "ground_state": {"method": "r²SCAN", "program": "dft", "energy_above_hull_meV_per_atom": null, "magnetic_order": "antiferromagnetic"}, "notes_on_the_results": {"notes": ["At Y and Mg, a coarser mesh of k-points may change the gradient by up to a quarter, or by 0.04 × 10²¹ V/m² where it is small.", "At Mg the asymmetry comes out as 0.26, and 25Mg's coupling and highest NQR line as 0.148 and 0.044 MHz. Only Vzz is given as a value, and it shows only that the gradient is near zero, since in a metal so small a one may be mostly the k-mesh's noise.", "The remaining notes are on the crystal's structure and ground state.", "We don't give the energy above the hull, which is in doubt."]}, "run_times": {"this_property": ["r²SCAN single point with electric field gradients (16 atoms, 420 k-points, spin-polarised): 2.2 min on 16 vCPUs (Intel Xeon).", "r²SCAN single point with electric field gradients on a coarser k-mesh as a check (16 atoms, 200 k-points, spin-polarised): 81 s on 16 vCPUs (Intel Xeon).", "Together these used 57 vCPU-minutes."]}}